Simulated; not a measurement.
{"formula": "KCu4AsS4", "space_group": "P2_1", "property": "point defect", "of": {"defect": "Cu on As's site"}, "method": {"name": "r²SCAN supercell at one k-point, searched from several starting structures in PBEsol, corrected for its size, and set against HSE06's band edges", "program": "VASP 6.6.1, with our DFT code for the band edges and the permittivity, and pydefect 0.10.1 for the correction"}, "notes": ["Charges from +2 to −4 were calculated, in a supercell of 80 atoms whose images lie 12.1 Å apart. There, at one mean-value k-point, away from Γ, VASP relaxed 23 defect structures with PBEsol, and then, with r²SCAN, the best at each charge that the defect held. A relaxation stops, often at its first step in the second functional, once it is predicted to gain under 4 meV more in the first or 8 meV in the second, and that gain is counted. One that runs out of steps may have up to 50 meV left. The size correction (after Kumagai and Oba) uses a static permittivity of 9.0 to 13.6 by axis.", "The remaining notes are on the crystal's structure and ground state.", "r²SCAN puts Cu's and Ag's filled d levels too high, so such a compound's gap is typically 0.6 to 1.1 eV too narrow, and can close."], "caution": "Some of these results are doubtful; see the notes after them.", "structure": {"cell": {"a": 6.498, "b": 6.388, "c": 9.571, "beta": 102.97}, "sites": [["K", "2a", 0.1749, 0, 0.1363], ["Cu", "2a", 0.1347, 0.4907, 0.3889], ["Cu", "2a", 0.2065, 0.143, 0.5462], ["Cu", "2a", 0.4242, 0.1156, 0.8739], ["Cu", "2a", 0.48, 0.8543, 0.514], ["As", "2a", 0.3014, 0.6392, 0.7474], ["S", "2a", 0.0375, 0.4421, 0.6017], ["S", "2a", 0.1138, 0.9059, 0.8082], ["S", "2a", 0.3438, 0.4379, 0.9481], ["S", "2a", 0.4391, 0.622, 0.341]], "relaxed_in": "r²SCAN", "starting_structure": "a measured one from the Crystallography Open Database"}, "values": {"host_band_gap_eV": 2.25, "stable_charges": null, "transition_levels": [{"charges": "0/-1", "above_valence_band_eV": null, "below_conduction_band_eV": null}, {"charges": "-1/-2", "above_valence_band_eV": null, "below_conduction_band_eV": null}, {"charges": "-2/-4", "above_valence_band_eV": null, "below_conduction_band_eV": null}], "formation_energy_with_fermi_level_at_valence_band_top_eV": {"0": null, "-1": null, "-2": 3.56, "-3": 5.84, "-4": null}, "formation_energy_with_fermi_level_in_mid_gap_eV": null, "growth_for_these_energies": {"favours_the_defect": "most", "chemical_potentials_from_elements_at_0_K_eV": {"Cu": -0.08, "As": -0.03}, "in_equilibrium_with": ["the phases into which the crystal would decompose, in its place", "solid Cu₉As₄S₁₂ (structure by analogy)", "solid CuAsS from the Materials Project", "solid KCu₂S₂ from the Materials Project", "solid KCu₃S₂ (structure by analogy)"]}, "unpaired_electrons": {"0": null, "-1": 1, "-2": 0, "-4": 0}}, "ground_state": {"method": "r²SCAN", "program": "our DFT code", "energy_above_hull_meV_per_atom": 21, "magnetic_order": "none"}, "notes_on_the_results": {"notes": ["Aligned by the mean electrostatic potential, HSE06's valence-band top lies 0.67 eV below r²SCAN's, and its conduction-band bottom 0.13 eV above r²SCAN's, whose gap is 1.44 eV with the supercell's settings. Unless it is said below, a deep level stays put while those edges move, so its depth changes by that edge's shift.", "It isn't known whether the defect can turn positive.", "At a charge of −2, it has 3 S at 2.19 to 2.29 Å, where As had 3 S at 2.25 to 2.32 Å, and lies 0.8 Å off the site, and 2 K atoms have moved 0.7 Å off their sites. At a charge of −1, with one unpaired electron and 46% of the atoms' spin on two Cu and one S, it has 3 S at 2.17 to 2.23 Å, where As had 3 S at 2.25 to 2.32 Å, and lies 0.7 Å off the site. At a charge of 0, it has 3 S at 2.15 to 2.22 Å, where As had 3 S at 2.25 to 2.32 Å, and lies 0.8 Å off the site. At a charge of −4, it has 3 S at 2.19 to 2.29 Å, where As had 3 S at 2.25 to 2.32 Å, and lies 0.8 Å off the site, and one As atom has moved 0.9 Å off its site.", "These energies put the crystal 21 meV per atom above its competing phases of other formulas, which is within the functional's error, so it is taken as level with them, which narrows the chemical potentials' range or fixes them.", "The following capture's numbers are only for information, and aren't settled, since the energy of one of its two charges isn't. At a charge of 0 the defect can capture an electron from the conduction-band bottom, which frees 1.23 eV. The atoms then move, by 1.8 amu^½ Å in mass-weighted distance, and give 0.11 eV to phonons, so the emission peaks at 1.12 eV. Of that relaxation, 0.06 eV is the correction for the cell's size, mostly for the ions' polarisation beyond it. The motion and its forces are only those within the cell. They relax too little within the cell for the phonons' energy to be told from noise, but by a classical estimate the band is 0.18 eV wide at half its height at 300 K. As it came, that energy is 22 meV, for a Huang–Rhys factor of 5.1, which is only for information. The two states' parabolas cross 2.7 eV up, which is the classical barrier to capture without light. Any error in HSE06's gap passes into these energies. This isn't the light of a transition within Cu's own d or f shells, which wasn't calculated. With so little relaxation the barrier can't be told from noise either. In our tests in GaN, this method's emission peaks were 0.15 to 0.9 eV too low.", "At a charge of −4 at least one starting structure didn't settle, or rearranged the whole cell, and is left out. Where Cu has a partly filled d or f shell, its levels are less sure, since r²SCAN misplaces such a shell. The spin isn't settled, since with two unpaired electrons the charge of 0 lies only about 0.04 eV higher than with none. That near the conduction-band bottom, and at so high a charge, (−2/−4) may not lie in the gap at all, given the error of the correction for the cell's size.", "This method gives each carrier all of its band edge's move from r²SCAN to HSE06, or none of it, though a carrier may really take a part. Carriers that several atoms near the defect share are given none, which may leave the calculated state too low at a charge of +2, +1, 0 and −1. Carriers in a wide orbital are given all of it, which raises the calculated state by 1.3 eV at a charge of +2 and 0.7 eV at +1, and may be too much. So the energy at a charge of +2, +1, 0 or −1 turns on that, and isn't settled. That leaves the list of stable charges, the formation energy in mid-gap and the levels (0/−1) and (−1/−2) unsettled.", "These numbers aren't settled, and are only for information. Counted from the valence-band top, the runs put the level (0/−1) at 1.02 eV and the level (−1/−2) at 1.72 eV. In mid-gap the formation energy came out at 0.72 eV.", "With the Fermi level near enough to the conduction-band bottom its energy may be below zero, and if so it would form until it had pushed the Fermi level back.", "The size correction reaches 1.6 eV, so the energy at a charge of −4 is less sure. Each charge's spin was chosen at a k-point that splits degenerate levels, and in PBEsol unless another came close there, so a higher one may be the true one. Only the nearest neighbours are listed, so longer bonds may be left out.", "At one or more charges, the potentials at the distant atoms, on which the correction for the supercell's size is aligned, disagree among themselves. So that correction is unusually uncertain there, and the values that it's likeliest to spoil aren't given.", "With two or more holes, this defect may have a lower structure than the search found, since the atoms around it can then bond or move in more ways than were tried. So the values that this is likeliest to change aren't given, and the others are for the structures that were found."], "on_the_method": {"known_error": "This sort of defect wasn't checked systematically, but donors' levels deeper than 0.1 eV were 0.4 eV from measured ones on average, and anion vacancies' 0.6 eV; formation energies were 0.5 eV off for Schottky and Frenkel pairs, nearly all in halides, and a like calculation of neutral oxygen vacancies was 0.8 eV off."}}, "run_times": {"this_property": ["Our DFT code, r²SCAN single point (20 atoms, 24 k-points): 24 s on 4 vCPUs (AMD EPYC).", "Our DFT code, HSE06 single point with band energies (20 atoms, 48 k-points, bands at 4 k-points): 4.7 min on 32 vCPUs (AMD EPYC).", "Our DFT code, r²SCAN single point with band energies (20 atoms, 48 k-points, bands at 4 k-points): 16 s on 4 vCPUs (AMD EPYC).", "Our DFT code, r²SCAN DFPT Γ-point phonons, permittivity and Born charges with their ground state (20 atoms, 60 k-points, further k-points of its own for the field's response): 3.3 min on 16 vCPUs (AMD EPYC).", "pydefect, finite-size charge corrections, 36 runs: 2 to 6 s each on 4 vCPUs, summing to 1.7 min.", "Its runs, timed or not, include those on the perfect crystal, and any on an element, but not those behind its hull of competing phases."]}}